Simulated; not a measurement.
{"formula": "Al2SnO4F2", "space_group": "Pnma", "property": "Bader charges", "method": {"name": "r²SCAN, with Bader's analysis of the density", "program": "our DFT code", "known_error": "In our tests on over 100 crystals, our DFT code's and VASP's mean charges of an element differed by 0.01 e in the median, and by about 0.3 e at most, in perchlorates, where our DFT code's match a calculation with all the electrons."}, "notes": ["A Bader charge is not an oxidation state: in a salt it's usually smaller, and in an alloy it also counts how the atoms share the space.", "Our own script averages the atoms' charges, and gives any maximum of the density on a bond between two like atoms of a non-metal or metalloid to those atoms.", "The values leave out spin–orbit coupling.", "The remaining notes are on the crystal's structure and ground state.", "The gap in r²SCAN is typically 20 to 30% too narrow, by our tests."], "structure": {"cell": {"a": 9.38, "b": 8.683, "c": 4.948}, "sites": [["Al", "8d", 0.1293, 0.0812, 0.0737], ["Sn", "4c", 0.4385, 0.25, 0.9156], ["O", "4c", 0.0401, 0.25, 0.2464], ["O", "4c", 0.2309, 0.25, 0.9363], ["O", "8d", 0.0089, 0.5708, 0.2042], ["F", "8d", 0.2464, 0.5492, 0.8643]], "relaxed_in": "r²SCAN", "starting_structure": "a calculated one from the Open Quantum Materials Database"}, "values": {"mean_charges_e": {"Al": 2.61, "Sn": 2.53, "O": -1.48, "F": -0.91}, "mean_basin_volumes_Å3": {"Al": 3.2, "Sn": 12.4, "O": 13.8, "F": 13.5}}, "ground_state": {"method": "r²SCAN", "program": "our DFT code", "energy_above_hull_meV_per_atom": 72, "magnetic_order": "none"}, "run_times": {"this_property": ["Our DFT code, r²SCAN single point with Bader charges (36 atoms, 108 k-points): 10 s on 16 vCPUs (AMD EPYC)."]}}